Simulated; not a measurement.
{"material": "amorphous Si₂Y₂O₇ on InGaAs₂", "family": "amorphous insulators on silicon, germanium and other cubic channels", "design": {"channel": "InGaAs2", "host": "Y", "guest": "Si", "share": 0.5, "nitrogen": 0}, "what": "one periodic stack of amorphous Si₂Y₂O₇ and InGaAs₂(001), with two interfaces", "formula": "Ga24In24Y26As40O103Si26", "method": "A stack is periodic, with two abrupt interfaces on InGaAs₂(001), and has no native oxide, interlayer, hydrogen or fixed charge. Both of the channel's faces end in Ga and In. The insulator has just enough extra anions to take the electrons of the faces' cut bonds. The channel is an unstrained, ordered cell of eight atoms, and not a random alloy. The insulator was melted and quenched between the faces by the learned potential PET-MAD, with every mass set to 25 u, under restraints that keep the channel whole, its back bonds free of anions, the anions apart and the film unpolarised. Then r²SCAN relaxed it for up to about eight steps at one k-point, with the channel's inner planes held, and lined up the two sides by the potentials at their atoms. The insulator's edges are medians over 6 cells of the glass alone, which PET-MAD quenched and r²SCAN relaxed. They are from PBE0 with 1/ε∞ of exact exchange, in one snapshot of PET-MAD's zero-point and 300 K vibrations. The channel's edges are HSE06's at r²SCAN's lattice, with the valence edge raised as spin–orbit coupling raises r²SCAN's. The code is our DFT code, but for the channel's lattice and spin–orbit shift and the glass's ε∞, which are VASP's.", "check_against_measurements": {"summary": "This method failed its check, against internal photoemission from one group on 12 channels and photoemission from seven groups on silicon. Between channels, a change in the insulator's conduction edge over the channel's valence edge was 0.68 eV off (root mean square), where 0.5 was allowed and predicting no change gives 0.70. A change of insulator was 0.69 eV off for electrons, against 0.64, and 0.87 for holes, against 0.92. Without silica, both were about twice as far off as predicting no change. Against internal photoemission, the conduction edges of insulators other than silica lay 0.5 eV too low on silicon, on average, and 0.5 eV too high on germanium. Barriers for holes were 0.7 eV too high on average, and Al₂O₃'s and HfO₂'s on silicon 0.9 to 2.3 eV too high. Nine of the alloy channels weren't compared, SiGe among them. The channel's gap, which the barrier for electrons subtracts, is unchecked, as are the density, the permittivity and the bonds.", "properties": {}}, "caveats": ["The potential feels no long-range field, and it sets where the ions near the interface end up, and so the interface's dipole. Melting eight pairs again in r²SCAN moved their mean barriers by up to 0.7 eV, and the standard errors leave that out.", "A stack has a gap if r²SCAN gives it over 0.3 eV at its one k-point. The others are averaged in, and the mean is unsound if they are the majority.", "By our own rule, a cell is partly crystallised if its cations' strongest Bragg peak is over half a perfect crystal's. Glassy ones have 0.15 to 0.4 of it, and some lie between.", "The hybrid's gaps of these glasses can miss those of real films by about 2 eV either way. Silica's is 9.9 eV against a measured 8.9 (Afanas'ev and Stesmans, 2000)."], "this_stack": {"electron_barrier_ev": 3.676, "hole_barrier_ev": 3.099, "r2scan_gap_at_one_k_point_ev": 1.298}, "mean_of_all_stacks": {"electron_barrier_ev": 3.57, "hole_barrier_ev": 3.207, "percent_with_a_gap": 100.0}, "partly_crystallised": false, "strongest_bragg_peak_of_the_cations": 0.229, "mean_atom_of_the_channel_faces": {"bonds_to_insulator_anions": 2.062, "bonds_to_insulator_cations": 0.062, "bonds_along_the_face": 0.0, "share_with_under_four_bonds": 0.062}, "largest_force_left_ev_angstrom": 0.046, "quench_ps": 14.1, "structure_from_learned_potential": {"lattice_angstrom": [[11.782, 0.0, 0.0], [0.0, 11.782, 0.0], [0.0, 0.0, 32.798]], "sites_fractional": [["Ga", 0.0204, 0.0102, 0.4456], ["In", 0.2759, 0.2985, 0.4487], ["Ga", 0.9746, 0.4865, 0.4414], ["In", 0.285, 0.7834, 0.4593], ["Ga", 0.4791, 0.0161, 0.4558], ["In", 0.7836, 0.2596, 0.4523], ["Ga", 0.5026, 0.496, 0.4444], ["In", 0.6983, 0.7007, 0.4452], ["As", 0.1166, 0.3823, 0.4011], ["As", 0.3852, 0.1417, 0.4061], ["As", 0.1255, 0.8658, 0.4077], ["As", 0.3899, 0.6391, 0.4069], ["As", 0.6219, 0.3619, 0.4066], ["As", 0.8922, 0.1268, 0.4025], ["As", 0.6082, 0.8838, 0.4122], ["As", 0.8742, 0.6306, 0.4036], ["Ga", 0.0034, 0.2512, 0.3581], ["In", 0.2502, 0.0026, 0.3621], ["Ga", 0.0051, 0.7543, 0.3599], ["In", 0.2559, 0.5106, 0.3598], ["Ga", 0.5044, 0.2502, 0.3589], ["In", 0.7502, 0.0, 0.3615], ["Ga", 0.5006, 0.7564, 0.36], ["In", 0.745, 0.4938, 0.3588], ["As", 0.1151, 0.125, 0.3143], ["As", 0.385, 0.375, 0.3143], ["As", 0.1151, 0.625, 0.3143], ["As", 0.385, 0.875, 0.3143], ["As", 0.6151, 0.125, 0.3143], ["As", 0.885, 0.375, 0.3143], ["As", 0.6151, 0.625, 0.3143], ["As", 0.885, 0.875, 0.3143], ["Ga", 0.0, 0.0, 0.2694], ["In", 0.25, 0.25, 0.2694], ["Ga", 0.0, 0.5, 0.2694], ["In", 0.25, 0.75, 0.2694], ["Ga", 0.5, 0.0, 0.2694], ["In", 0.75, 0.25, 0.2694], ["Ga", 0.5, 0.5, 0.2694], ["In", 0.75, 0.75, 0.2694], ["As", 0.1151, 0.375, 0.2245], ["As", 0.385, 0.125, 0.2245], ["As", 0.1151, 0.875, 0.2245], ["As", 0.385, 0.625, 0.2245], ["As", 0.6151, 0.375, 0.2245], ["As", 0.885, 0.125, 0.2245], ["As", 0.6151, 0.875, 0.2245], ["As", 0.885, 0.625, 0.2245], ["Ga", 0.0, 0.25, 0.1796], ["In", 0.25, 0.0, 0.1796], ["Ga", 0.0, 0.75, 0.1796], ["In", 0.25, 0.5, 0.1796], ["Ga", 0.5, 0.25, 0.1796], ["In", 0.75, 0.0, 0.1796], ["Ga", 0.5, 0.75, 0.1796], ["In", 0.75, 0.5, 0.1796], ["As", 0.1151, 0.125, 0.1347], ["As", 0.385, 0.375, 0.1347], ["As", 0.1151, 0.625, 0.1347], ["As", 0.385, 0.875, 0.1347], ["As", 0.6151, 0.125, 0.1347], ["As", 0.885, 0.375, 0.1347], ["As", 0.6151, 0.625, 0.1347], ["As", 0.885, 0.875, 0.1347], ["Ga", 0.9926, 0.007, 0.0911], ["In", 0.2529, 0.2515, 0.0884], ["Ga", 0.0032, 0.494, 0.0879], ["In", 0.2541, 0.7496, 0.0893], ["Ga", 0.4974, 1.0, 0.0914], ["In", 0.7521, 0.2531, 0.0876], ["Ga", 0.5008, 0.4974, 0.0883], ["In", 0.7559, 0.7462, 0.0897], ["As", 0.115, 0.3658, 0.0422], ["As", 0.3917, 0.1206, 0.0431], ["As", 0.1142, 0.8847, 0.0498], ["As", 0.3891, 0.6253, 0.0429], ["As", 0.6143, 0.3734, 0.0395], ["As", 0.9009, 0.1411, 0.0419], ["As", 0.6133, 0.8764, 0.0479], ["As", 0.8914, 0.6259, 0.0422], ["Ga", 0.0174, 0.2627, 0.9781], ["In", 0.213, 0.0372, 0.0051], ["Ga", 0.0384, 0.7383, 0.0041], ["In", 0.2426, 0.5023, 0.0006], ["Ga", 0.5192, 0.2169, 0.9936], ["In", 0.7496, 0.0136, 0.0117], ["Ga", 0.5078, 0.7532, 0.0005], ["In", 0.7157, 0.5445, 0.0013], ["O", 0.7729, 0.7521, 0.6414], ["O", 0.8367, 0.1509, 0.7673], ["Si", 0.1407, 0.1526, 0.5073], ["O", 0.456, 0.8345, 0.9525], ["O", 0.6024, 0.9636, 0.9002], ["Si", 0.6579, 0.4618, 0.9125], ["Y", 0.6689, 0.2321, 0.8347], ["Si", 0.2137, 0.5558, 0.8273], ["O", 0.6611, 0.579, 0.8865], ["O", 0.4852, 0.1704, 0.8201], ["O", 0.8016, 0.9347, 0.7527], ["Y", 0.2149, 0.7868, 0.7484], ["Si", 0.6058, 0.3416, 0.6954], ["Si", 0.6171, 0.1875, 0.5293], ["Si", 0.8234, 0.4788, 0.5899], ["O", 0.0229, 0.7048, 0.5428], ["O", 0.4273, 0.2668, 0.9537], ["Y", 0.3347, 0.2855, 0.8332], ["O", 0.6789, 0.0525, 0.8094], ["O", 0.3669, 0.9301, 0.4792], ["Si", 0.7355, 0.8119, 0.7559], ["O", 0.6276, 0.147, 0.577], ["Y", 0.9753, 0.0632, 0.8083], ["O", 0.9999, 0.4149, 0.9621], ["O", 0.0743, 0.7094, 0.6356], ["O", 0.1369, 0.0088, 0.8417], ["Y", 0.7764, 0.5913, 0.6841], ["Si", 0.9219, 0.0233, 0.6282], ["O", 0.4662, 0.6383, 0.5326], ["O", 0.0147, 0.8094, 0.9559], ["Si", 0.1514, 0.228, 0.7498], ["O", 0.7761, 0.9589, 0.9503], ["O", 0.6129, 0.7069, 0.5841], ["O", 0.0114, 0.1857, 0.5221], ["Y", 0.4553, 0.1383, 0.7465], ["O", 0.1136, 0.112, 0.7244], ["Y", 0.6168, 0.5136, 0.5433], ["Y", 0.8303, 0.2576, 0.6316], ["Y", 0.6075, 0.7525, 0.9086], ["O", 0.3942, 0.7809, 0.7282], ["O", 0.81, 0.7068, 0.7386], ["Y", 0.8851, 0.0569, 0.5385], ["O", 0.8986, 0.3796, 0.4733], ["Y", 0.4286, 0.5591, 0.6449], ["O", 0.0793, 0.8088, 0.8722], ["O", 0.9141, 0.2055, 0.8529], ["Y", 0.3664, 0.8429, 0.6575], ["Y", 0.5078, 0.9845, 0.8415], ["Si", 0.7362, 0.0553, 0.764], ["O", 0.3202, 0.4686, 0.9461], ["Y", 0.3794, 0.0196, 0.5465], ["O", 0.9116, 0.3753, 0.5804], ["Si", 0.1349, 0.8727, 0.8333], ["O", 0.9438, 0.4559, 0.7985], ["Y", 0.6186, 0.0444, 0.6638], ["O", 0.0645, 0.2282, 0.7888], ["O", 0.1965, 0.2846, 0.5063], ["O", 0.7716, 0.7861, 0.8829], ["O", 0.7045, 0.4113, 0.6012], ["O", 0.3522, 0.9855, 0.6152], ["O", 0.7421, 0.1696, 0.5069], ["O", 0.0314, 0.0078, 0.6582], ["Si", 0.3472, 0.1176, 0.6307], ["O", 0.3319, 0.6182, 0.8428], ["O", 0.5931, 0.6424, 0.6608], ["O", 0.9353, 0.9664, 0.4879], ["O", 0.8897, 0.9096, 0.8369], ["O", 0.9074, 0.9234, 0.594], ["O", 0.3852, 0.4299, 0.4747], ["O", 0.6275, 0.1116, 0.9679], ["Y", 0.8535, 0.3421, 0.7527], ["Si", 0.6388, 0.7495, 0.6323], ["O", 0.1637, 0.6333, 0.7904], ["Y", 0.0218, 0.3746, 0.5271], ["O", 0.0486, 0.5406, 0.4866], ["O", 0.4615, 0.9518, 0.7784], ["O", 0.2462, 0.9432, 0.9521], ["Si", 0.8919, 0.1594, 0.8995], ["O", 0.0797, 0.8625, 0.7879], ["Si", 0.3486, 0.8873, 0.9264], ["O", 0.1129, 0.4999, 0.6667], ["O", 0.2296, 0.1264, 0.6573], ["O", 0.9416, 0.607, 0.9269], ["O", 0.2062, 0.0642, 0.5349], ["O", 0.7961, 0.5606, 0.5518], ["O", 0.1194, 0.3442, 0.7243], ["Y", 0.1129, 0.6683, 0.9174], ["O", 0.6419, 0.0784, 0.7297], ["O", 0.6843, 0.3635, 0.8804], ["O", 0.4198, 0.3691, 0.8813], ["O", 0.6131, 0.8233, 0.734], ["O", 0.6596, 0.2452, 0.6628], ["O", 0.3682, 0.1909, 0.5892], ["O", 0.1522, 0.5114, 0.551], ["Si", 0.4862, 0.8788, 0.7376], ["O", 0.6214, 0.5663, 0.4748], ["O", 0.9821, 0.0537, 0.9024], ["O", 0.5217, 0.1052, 0.5043], ["O", 0.9021, 0.2286, 0.9409], ["Si", 0.4214, 0.3885, 0.9296], ["O", 0.5815, 0.3215, 0.5316], ["O", 0.1327, 0.1577, 0.9669], ["O", 0.4468, 0.4637, 0.5861], ["O", 0.2288, 0.4258, 0.8127], ["Y", 0.5274, 0.2953, 0.6076], ["O", 0.2132, 0.9222, 0.6952], ["Y", 0.0565, 0.3572, 0.8439], ["O", 0.8779, 0.6747, 0.8237], ["O", 0.9154, 0.4232, 0.8842], ["O", 0.2992, 0.769, 0.9027], ["Si", 0.0345, 0.4155, 0.6937], ["O", 0.7163, 0.4214, 0.7074], ["O", 0.4732, 0.864, 0.5498], ["Si", 0.1467, 0.0391, 0.6831], ["Si", 0.1371, 0.6392, 0.6704], ["Si", 0.3495, 0.7488, 0.8558], ["Si", 0.4822, 0.7396, 0.5664], ["O", 0.7305, 0.3691, 0.799], ["Si", 0.6819, 0.0414, 0.9283], ["Y", 0.7979, 0.4998, 0.8401], ["O", 0.4009, 0.7153, 0.606], ["O", 0.1266, 0.5438, 0.8655], ["Y", 0.1787, 0.0846, 0.9035], ["O", 0.5708, 0.8656, 0.6414], ["O", 0.2839, 0.2161, 0.7635], ["Y", 0.3323, 0.5072, 0.5336], ["O", 0.936, 0.136, 0.5991], ["O", 0.512, 0.4058, 0.6667], ["O", 0.3651, 0.984, 0.891], ["O", 0.4797, 0.7894, 0.8573], ["O", 0.2759, 0.6564, 0.6704], ["O", 0.9423, 0.4981, 0.7186], ["Y", 0.9305, 0.7315, 0.5988], ["O", 0.7072, 0.7985, 0.8047], ["O", 0.2695, 0.8272, 0.8253], ["O", 0.1519, 0.645, 0.9831], ["O", 0.1903, 0.2386, 0.8701], ["O", 0.546, 0.2898, 0.735], ["O", 0.9474, 0.3203, 0.6764], ["O", 0.8707, 0.5528, 0.6279], ["O", 0.4634, 0.9715, 0.7014], ["O", 0.7532, 0.1231, 0.8961], ["O", 0.1352, 0.1133, 0.4595], ["Y", 0.9192, 0.8817, 0.9097], ["Si", 0.1082, 0.6198, 0.5221], ["Y", 0.9836, 0.6251, 0.769], ["O", 0.7718, 0.4664, 0.9447], ["Si", 0.8157, 0.7935, 0.8359], ["O", 0.2306, 0.6693, 0.5052], ["O", 0.4575, 0.1556, 0.6577], ["O", 0.0921, 0.6849, 0.7152], ["Si", 0.9138, 0.4749, 0.9302], ["O", 0.5474, 0.4499, 0.9409], ["O", 0.6235, 0.6783, 0.9723], ["O", 0.8066, 0.0584, 0.6529]]}, "structure_after_r2scan": {"lattice_angstrom": [[11.782, 0.0, 0.0], [0.0, 11.782, 0.0], [0.0, 0.0, 32.798]], "sites_fractional": [["Ga", 0.0209, 0.0111, 0.4447], ["In", 0.2663, 0.2894, 0.4483], ["Ga", 0.9683, 0.4806, 0.4409], ["In", 0.2801, 0.7759, 0.4606], ["Ga", 0.4748, 0.0096, 0.4556], ["In", 0.7765, 0.2542, 0.4525], ["Ga", 0.4955, 0.4908, 0.4452], ["In", 0.6939, 0.6922, 0.4462], ["As", 0.1126, 0.3794, 0.4007], ["As", 0.3841, 0.1387, 0.406], ["As", 0.1244, 0.8628, 0.4079], ["As", 0.3881, 0.6374, 0.4073], ["As", 0.6185, 0.3598, 0.4066], ["As", 0.8904, 0.1263, 0.4023], ["As", 0.6067, 0.8782, 0.4123], ["As", 0.8717, 0.63, 0.404], ["Ga", 0.0013, 0.2498, 0.3577], ["In", 0.2492, 1.0, 0.3625], ["Ga", 0.0037, 0.7534, 0.36], ["In", 0.2541, 0.5088, 0.3603], ["Ga", 0.5023, 0.2485, 0.3588], ["In", 0.7485, 0.9975, 0.362], ["Ga", 0.4998, 0.7543, 0.3601], ["In", 0.744, 0.493, 0.3593], ["As", 0.1151, 0.125, 0.3143], ["As", 0.385, 0.375, 0.3143], ["As", 0.1151, 0.625, 0.3143], ["As", 0.385, 0.875, 0.3143], ["As", 0.6151, 0.125, 0.3143], ["As", 0.885, 0.375, 0.3143], ["As", 0.6151, 0.625, 0.3143], ["As", 0.885, 0.875, 0.3143], ["Ga", 0.0, 0.0, 0.2694], ["In", 0.25, 0.25, 0.2694], ["Ga", 0.0, 0.5, 0.2694], ["In", 0.25, 0.75, 0.2694], ["Ga", 0.5, 0.0, 0.2694], ["In", 0.75, 0.25, 0.2694], ["Ga", 0.5, 0.5, 0.2694], ["In", 0.75, 0.75, 0.2694], ["As", 0.1151, 0.375, 0.2245], ["As", 0.385, 0.125, 0.2245], ["As", 0.1151, 0.875, 0.2245], ["As", 0.385, 0.625, 0.2245], ["As", 0.6151, 0.375, 0.2245], ["As", 0.885, 0.125, 0.2245], ["As", 0.6151, 0.875, 0.2245], ["As", 0.885, 0.625, 0.2245], ["Ga", 0.0, 0.25, 0.1796], ["In", 0.25, 0.0, 0.1796], ["Ga", 0.0, 0.75, 0.1796], ["In", 0.25, 0.5, 0.1796], ["Ga", 0.5, 0.25, 0.1796], ["In", 0.75, 0.0, 0.1796], ["Ga", 0.5, 0.75, 0.1796], ["In", 0.75, 0.5, 0.1796], ["As", 0.1151, 0.125, 0.1347], ["As", 0.385, 0.375, 0.1347], ["As", 0.1151, 0.625, 0.1347], ["As", 0.385, 0.875, 0.1347], ["As", 0.6151, 0.125, 0.1347], ["As", 0.885, 0.375, 0.1347], ["As", 0.6151, 0.625, 0.1347], ["As", 0.885, 0.875, 0.1347], ["Ga", 0.9947, 0.0045, 0.0903], ["In", 0.2514, 0.2526, 0.0881], ["Ga", 0.0036, 0.4926, 0.0872], ["In", 0.2533, 0.7492, 0.089], ["Ga", 0.4973, 0.9985, 0.0907], ["In", 0.7507, 0.2542, 0.087], ["Ga", 0.5001, 0.4961, 0.0879], ["In", 0.7547, 0.7469, 0.0891], ["As", 0.1107, 0.3618, 0.0412], ["As", 0.3841, 0.115, 0.0431], ["As", 0.1112, 0.879, 0.0481], ["As", 0.3854, 0.6215, 0.0423], ["As", 0.6088, 0.3691, 0.0386], ["As", 0.8991, 0.1388, 0.0407], ["As", 0.6102, 0.8739, 0.046], ["As", 0.8871, 0.6228, 0.0414], ["Ga", 0.001, 0.2432, 0.9765], ["In", 0.2082, 0.0309, 0.0022], ["Ga", 0.0329, 0.7332, 0.0016], ["In", 0.2391, 0.4981, 0.9992], ["Ga", 0.5111, 0.2097, 0.9938], ["In", 0.7455, 0.0127, 0.0092], ["Ga", 0.5015, 0.7489, 0.9992], ["In", 0.711, 0.5408, 0.0005], ["O", 0.7568, 0.7317, 0.6395], ["O", 0.8219, 0.1344, 0.7646], ["Si", 0.1358, 0.1518, 0.5083], ["O", 0.4435, 0.8211, 0.9504], ["O", 0.5866, 0.9507, 0.8996], ["Si", 0.6452, 0.4483, 0.9116], ["Y", 0.6466, 0.2205, 0.8326], ["Si", 0.2044, 0.5373, 0.8245], ["O", 0.6484, 0.5658, 0.8858], ["O", 0.4683, 0.1505, 0.8184], ["O", 0.7842, 0.9177, 0.7506], ["Y", 0.2014, 0.7568, 0.7431], ["Si", 0.5911, 0.3242, 0.6958], ["Si", 0.6098, 0.1782, 0.5298], ["Si", 0.8106, 0.4644, 0.5911], ["O", 0.0099, 0.6987, 0.5402], ["O", 0.4119, 0.2568, 0.956], ["Y", 0.3172, 0.2592, 0.8326], ["O", 0.6669, 0.0391, 0.808], ["O", 0.3598, 0.9266, 0.4778], ["Si", 0.7201, 0.7949, 0.7543], ["O", 0.6205, 0.1385, 0.5776], ["Y", 0.9517, 0.0573, 0.8118], ["O", 0.9819, 0.3959, 0.9627], ["O", 0.0592, 0.6891, 0.6311], ["O", 0.1175, 0.9853, 0.8339], ["Y", 0.7613, 0.5736, 0.6836], ["Si", 0.9057, 0.0054, 0.6272], ["O", 0.4493, 0.616, 0.5324], ["O", 0.0061, 0.8041, 0.9535], ["Si", 0.1333, 0.2094, 0.7482], ["O", 0.7659, 0.9525, 0.948], ["O", 0.5951, 0.6899, 0.5825], ["O", 0.0063, 0.1815, 0.5231], ["Y", 0.4364, 0.1201, 0.7422], ["O", 0.0976, 0.0938, 0.7227], ["Y", 0.6055, 0.5022, 0.5438], ["Y", 0.813, 0.24, 0.6305], ["Y", 0.5926, 0.7378, 0.9067], ["O", 0.3818, 0.7604, 0.7255], ["O", 0.7948, 0.6894, 0.7375], ["Y", 0.8798, 0.048, 0.5375], ["O", 0.8913, 0.3744, 0.4729], ["Y", 0.4098, 0.5411, 0.6461], ["O", 0.0654, 0.7972, 0.8713], ["O", 0.888, 0.2052, 0.8509], ["Y", 0.3515, 0.8267, 0.6558], ["Y", 0.496, 0.9679, 0.8387], ["Si", 0.7211, 0.0392, 0.7619], ["O", 0.3076, 0.4575, 0.9435], ["Y", 0.3709, 0.0072, 0.5461], ["O", 0.8948, 0.3592, 0.5798], ["Si", 0.1162, 0.8478, 0.8288], ["O", 0.9297, 0.4403, 0.7982], ["Y", 0.6027, 0.0267, 0.6622], ["O", 0.0454, 0.2138, 0.787], ["O", 0.1921, 0.284, 0.508], ["O", 0.7566, 0.7734, 0.8814], ["O", 0.6898, 0.4008, 0.602], ["O", 0.345, 0.9719, 0.6148], ["O", 0.7348, 0.1616, 0.507], ["O", 0.0137, 0.9875, 0.6575], ["Si", 0.3331, 0.1027, 0.6313], ["O", 0.3212, 0.6003, 0.841], ["O", 0.5762, 0.6243, 0.6593], ["O", 0.9365, 0.9645, 0.4867], ["O", 0.8758, 0.8913, 0.8342], ["O", 0.892, 0.9078, 0.5921], ["O", 0.3779, 0.4209, 0.4737], ["O", 0.6161, 0.1023, 0.9667], ["Y", 0.8411, 0.3257, 0.7521], ["Si", 0.6226, 0.7307, 0.6309], ["O", 0.1597, 0.6022, 0.7841], ["Y", 0.0099, 0.3702, 0.5279], ["O", 0.0432, 0.5314, 0.4861], ["O", 0.447, 0.933, 0.7762], ["O", 0.236, 0.9303, 0.9504], ["Si", 0.8695, 0.1507, 0.8963], ["O", 0.0612, 0.8114, 0.7856], ["Si", 0.3359, 0.8724, 0.9239], ["O", 0.0963, 0.4817, 0.6649], ["O", 0.2106, 0.1074, 0.6548], ["O", 0.9323, 0.5942, 0.9301], ["O", 0.2007, 0.0595, 0.5343], ["O", 0.7865, 0.5513, 0.554], ["O", 0.104, 0.3255, 0.7222], ["Y", 0.1011, 0.6558, 0.9153], ["O", 0.6251, 0.0604, 0.728], ["O", 0.6725, 0.3508, 0.8794], ["O", 0.4054, 0.3415, 0.881], ["O", 0.5982, 0.8034, 0.732], ["O", 0.6428, 0.2289, 0.6625], ["O", 0.3589, 0.1772, 0.5904], ["O", 0.1382, 0.5059, 0.5517], ["Si", 0.4718, 0.8591, 0.7357], ["O", 0.6151, 0.5582, 0.4759], ["O", 0.9595, 0.0432, 0.893], ["O", 0.5162, 0.0932, 0.5053], ["O", 0.8854, 0.2079, 0.9395], ["Si", 0.4077, 0.3729, 0.9286], ["O", 0.571, 0.3113, 0.5316], ["O", 0.1159, 0.139, 0.9631], ["O", 0.4292, 0.4465, 0.5875], ["O", 0.2177, 0.4039, 0.8142], ["Y", 0.5134, 0.283, 0.6082], ["O", 0.1989, 0.9046, 0.6932], ["Y", 0.0422, 0.3462, 0.8425], ["O", 0.8606, 0.6575, 0.8229], ["O", 0.9052, 0.415, 0.8844], ["O", 0.2865, 0.7528, 0.9008], ["Si", 0.0177, 0.3984, 0.6924], ["O", 0.7015, 0.4039, 0.7074], ["O", 0.4493, 0.8425, 0.5483], ["Si", 0.1299, 0.0203, 0.6817], ["Si", 0.1162, 0.6216, 0.6678], ["Si", 0.3357, 0.732, 0.8536], ["Si", 0.4627, 0.7189, 0.5656], ["O", 0.715, 0.3542, 0.7976], ["Si", 0.6661, 0.0304, 0.9267], ["Y", 0.7835, 0.4827, 0.8388], ["O", 0.3843, 0.6949, 0.6059], ["O", 0.1122, 0.5359, 0.8616], ["Y", 0.1575, 0.0583, 0.899], ["O", 0.5565, 0.8479, 0.6394], ["O", 0.2657, 0.197, 0.7623], ["Y", 0.3166, 0.4838, 0.5339], ["O", 0.9233, 0.1199, 0.5993], ["O", 0.4969, 0.3899, 0.6676], ["O", 0.3488, 0.9663, 0.8873], ["O", 0.466, 0.7731, 0.8553], ["O", 0.2545, 0.6431, 0.6716], ["O", 0.9285, 0.4802, 0.7185], ["Y", 0.9131, 0.7144, 0.5959], ["O", 0.6906, 0.7828, 0.8031], ["O", 0.253, 0.8056, 0.823], ["O", 0.1454, 0.6386, 0.981], ["O", 0.1677, 0.2136, 0.8679], ["O", 0.5318, 0.2715, 0.7354], ["O", 0.9295, 0.3041, 0.6752], ["O", 0.8611, 0.5342, 0.6293], ["O", 0.4489, 0.9514, 0.6994], ["O", 0.732, 0.1138, 0.8935], ["O", 0.1325, 0.1182, 0.4597], ["Y", 0.9038, 0.8682, 0.9073], ["Si", 0.099, 0.6136, 0.5215], ["Y", 0.9718, 0.6131, 0.7685], ["O", 0.7585, 0.4546, 0.9442], ["Si", 0.7997, 0.7771, 0.834], ["O", 0.2222, 0.6609, 0.5052], ["O", 0.4371, 0.1412, 0.6613], ["O", 0.0661, 0.6686, 0.7114], ["Si", 0.9011, 0.4624, 0.9307], ["O", 0.5335, 0.435, 0.9392], ["O", 0.6157, 0.6715, 0.9712], ["O", 0.7893, 0.04, 0.6512]]}, "definitions": "The barrier for holes is the channel's valence edge less the insulator's, and that for electrons is the insulator's conduction edge less the channel's. By our own rule, the glass's valence edge passes over one filled level for every 20 anions, which in oxides usually puts it 0.2 to 0.7 eV under the highest, and with nitrogen can put it further. Its conduction edge passes over up to as many empty levels that are spread over fewer than ten atoms.", "run_times": ["r²SCAN and HSE06 on the channel's crystal in our DFT code (8 atoms): 279 s on 16 vCPUs (AMD EPYC).", "melt, quench and vibrations of the glass with PET-MAD, 6 runs (110 atoms): 1,613 to 2,934 s each on 4 vCPUs (AMD EPYC).", "r²SCAN relaxation of the glass in our DFT code, 6 runs (110 atoms): 93 to 789 s each on 16 vCPUs (AMD EPYC, Intel Xeon).", "levels of the glass in our DFT code, once with HSE06 and twice with dielectric-dependent PBE0, 6 runs (110 atoms): 239 to 396 s each on 16 vCPUs (AMD EPYC, Intel Xeon).", "melt and quench of the insulator on the channel with PET-MAD, 10 runs (243 atoms): 724 to 1,472 s each on 16 vCPUs (AMD EPYC, Intel Xeon).", "r²SCAN relaxation of the stack in our DFT code, 10 runs (243 atoms): 233 to 810 s each on 16 vCPUs (AMD EPYC, Intel Xeon)."]}